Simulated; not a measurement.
{"material": "amorphous SiO₂/largely crystalline HfO₂ with an oxide layer of 75% Y and 25% Ti", "family": "dipole layers between amorphous silica and largely crystalline hafnia", "design": {"dopant": "Ti", "codopant": "Y", "share": 75}, "added_cations_1e14_per_cm2": {"Ti": 1.81, "Y": 5.44}, "method": "Learned potentials made this structure. NEP89 quenched the two films, and PET-MAD relaxed them, and then, with every mass set to 25 u, melted the middle of the stack at 5000 K, held it at 3200 K for 4.5 ps, cooled it to 1400 K in 9 ps and then to 100 K, and relaxed it. r²SCAN at 500 eV (PAW, Γ point, dipole correction) then relaxed it for up to 12 steps, towards 0.12 eV/Å. Atoms tagged 0 stayed where the potentials put them, and those tagged 2 moved as one body. The undoped stacks' and crystalline oxides' values were calculated beforehand in the DFT code, with the same PAW files. A threshold shift is the vacuum step of a blank, which is the same stack with a layer of HfO₂, less this stack's.", "check_against_measurements": "This method missed its check: for six elements, differences between mean shifts were 0.32 V off, where 0.25 was allowed and predicting no change gives 0.44. That supports a large change's direction, and not its size. The other quantities are unchecked. Measured with Ti alone, in other stacks: about +0.25 V for 1 nm of its oxide (Maeng et al., Applied Physics Letters 96, 082905, 2010). Measured with Y alone, in other stacks: −0.14 V for 0.1 nm of its oxide, and −0.22 V for 0.7 nm (Zheng et al., IEEE Transactions on Electron Devices, 2022).", "limits": "There is no silicon channel, gate metal or fixed charge, and the layer was put at the interface by hand. The potentials have no explicit long-range electrostatics. PET-MAD's energies favour large dipoles more than r²SCAN's do, so it probably exaggerates differences between layers. The slab's free faces can set its gap. The melt's height is fixed by an assumed volume for each oxide, which the added thickness mostly repeats.", "note": "This is one small glass. Its step scatters from glass to glass by 0.6 to 1.2 V, depending on the layer, so only the mean of many is a prediction. A state's shares are as the DFT code divides it among the atoms, and another division would give other shares.", "zero_of_the_shifts": "The blank only adds HfO₂ to HfO₂, which should shift nothing, yet its vacuum step lies 0.26 ± 0.05 V from that of the stack with no layer, for an unknown cause. So the zero of these shifts is unsure by about that much, and those from the blank were mostly more negative than the measured ones. This layer's mean shift is negative from the blank and positive from the stack with no layer, so the calculation doesn't show which way it moves a threshold.", "threshold_shift_of_all_cells_V": {"mean": -0.217, "standard_error": 0.07, "cells": 128, "mean_from_the_stack_with_no_layer": 0.047}, "r2SCAN": {"vacuum_step_hafnia_less_silica_eV": -2.076, "slab_gap_eV": 3.527, "highest_filled_state_shares": {"O": 0.95, "Si": 0.03, "Hf": 0.0, "Ti": 0.0, "Y": 0.01}, "lowest_empty_state_shares": {"O": 0.23, "Si": 0.0, "Hf": 0.06, "Ti": 0.71, "Y": 0.0}, "threshold_shift_V": 0.905, "largest_force_left_eV_per_angstrom": 0.257, "dopants": {"Ti": {"effective_coordination_number": 5.32, "oxygen_bond_angstrom": 1.951, "share_of_its_oxygens_on_Si": 0.0, "share_of_its_oxygens_on_Hf": 0.9}, "Y": {"effective_coordination_number": 5.02, "oxygen_bond_angstrom": 2.262, "share_of_its_oxygens_on_Si": 0.24, "share_of_its_oxygens_on_Hf": 0.83}}, "Si_O_Si_bridges": 44, "oxygens_on_one_Si": 8, "O_O_bonds": 0}, "structure_from_the_learned_potentials": {"cell_angstrom": [10.5, 10.5, 29.0], "elements": "O O O O O Si Si O O O O O O O Si O O Si O O O Si Si Si Si O O Si O O O Si O Si O O O O O O O Si O O O Si O Si O O Si Si O O Si O Si O O Si Si O O O Si O Si O O Si O Si Hf Hf Hf Hf Hf O O O O Hf O O Hf O Hf Hf Hf O O O O Hf O Hf O O O O O O O O O O O O O O O Hf Hf O Hf O Hf O O O Hf O Hf O O O O Hf O Hf O Hf Hf Hf O O O O O O O O O Hf O O O Ti O O Y O O O Ti Y O Y Y O Y O Y O O", "tags": "111011110011111000011110100010110000011011011000010000010010110001100001212121212122212122111222111222212211211212212212111122111111212212212211111111111111111111111", "positions_angstrom": [[3.323, 9.224, 13.384], [2.029, 7.828, 10.56], [1.991, 4.772, 10.137], [6.349, 4.383, 5.736], [6.757, 8.944, 9.34], [4.93, 9.522, 13.295], [1.563, 3.866, 11.47], [6.266, 5.184, 11.576], [3.03, 7.819, 6.089], [0.044, 4.913, 8.467], [1.652, 2.347, 10.911], [7.946, 3.303, 12.077], [8.036, 10.078, 11.423], [9.584, 8.328, 9.801], [2.899, 1.316, 10.797], [4.617, 9.996, 6.257], [5.6, 1.878, 5.743], [1.66, 4.864, 8.523], [2.139, 3.711, 7.491], [10.162, 3.719, 14.965], [6.977, 7.576, 11.555], [6.474, 3.554, 11.524], [2.438, 8.918, 9.453], [7.954, 4.515, 6.001], [7.215, 6.201, 10.665], [3.749, 8.804, 8.438], [10.024, 2.492, 7.422], [2.183, 3.877, 5.87], [6.323, 2.958, 10.027], [4.959, 3.397, 7.816], [4.876, 5.158, 17.875], [9.345, 2.965, 11.39], [3.728, 3.622, 5.44], [8.817, 10.15, 6.137], [9.662, 0.844, 5.405], [1.021, 2.878, 5.275], [1.15, 9.013, 8.435], [5.436, 2.906, 12.529], [6.504, 6.38, 9.225], [2.187, 6.271, 7.928], [10.462, 4.095, 11.762], [4.538, 1.848, 13.333], [5.723, 0.973, 8.215], [10.217, 0.288, 9.94], [2.587, 10.357, 10.25], [6.803, 7.678, 8.288], [1.872, 5.429, 5.461], [10.202, 9.527, 8.919], [5.679, 7.827, 7.119], [3.414, 1.312, 12.323], [5.149, 3.364, 6.188], [10.038, 2.383, 5.794], [9.385, 9.998, 7.638], [8.171, 4.303, 7.616], [5.798, 0.552, 6.633], [3.934, 2.051, 9.817], [9.48, 3.697, 8.364], [8.848, 3.365, 5.254], [9.704, 1.519, 12.069], [4.233, 8.568, 6.924], [6.814, 9.112, 10.971], [9.192, 2.993, 9.78], [7.244, 10.468, 6.254], [8.555, 5.945, 5.484], [9.135, 7.288, 6.203], [2.147, 4.316, 12.899], [5.261, 2.327, 8.979], [8.223, 7.359, 7.562], [0.26, 7.228, 6.381], [1.817, 6.752, 6.417], [8.934, 8.699, 5.402], [9.608, 0.028, 11.416], [0.989, 1.363, 23.309], [5.517, 4.964, 19.78], [3.584, 3.113, 22.224], [10.14, 8.17, 19.488], [8.832, 6.613, 22.201], [3.926, 3.453, 19.968], [2.467, 4.862, 21.929], [0.982, 9.696, 19.471], [7.712, 4.864, 21.916], [2.653, 2.35, 16.046], [4.954, 3.117, 23.698], [7.396, 10.108, 23.734], [6.248, 1.362, 23.32], [6.641, 8.889, 17.924], [3.584, 6.615, 22.222], [8.708, 4.769, 15.971], [8.83, 10.113, 22.2], [2.141, 3.111, 23.746], [8.625, 7.56, 13.902], [9.361, 1.2, 18.089], [8.993, 6.573, 20.142], [6.249, 4.863, 23.318], [10.199, 3.113, 23.676], [0.993, 4.861, 23.311], [7.246, 4.592, 14.646], [4.291, 2.266, 17.342], [0.911, 6.512, 19.076], [4.994, 1.369, 21.739], [4.994, 8.363, 21.738], [7.398, 6.613, 23.732], [2.139, 6.614, 23.738], [2.915, 0.918, 19.357], [7.713, 8.362, 21.914], [10.241, 1.366, 21.72], [6.43, 3.254, 19.421], [9.137, 4.428, 17.936], [10.242, 8.367, 21.721], [9.419, 8.62, 17.748], [1.151, 3.519, 19.299], [6.25, 8.361, 23.316], [9.232, 7.979, 15.66], [7.397, 3.114, 23.734], [0.993, 8.364, 23.309], [1.62, 1.351, 14.755], [3.582, 10.116, 22.221], [4.953, 10.116, 23.693], [8.399, 10.108, 16.014], [2.138, 10.114, 23.742], [1.418, 8.832, 13.548], [3.631, 6.466, 20.087], [4.836, 1.661, 19.176], [4.867, 9.938, 19.811], [10.2, 6.614, 23.676], [4.953, 6.615, 23.698], [8.966, 3.159, 20.108], [6.498, 8.727, 19.931], [7.698, 6.689, 16.375], [1.09, 5.042, 14.561], [1.293, 1.48, 17.313], [10.077, 4.83, 19.59], [8.83, 3.114, 22.201], [1.016, 1.357, 19.251], [2.466, 1.366, 21.926], [10.241, 4.862, 21.723], [6.822, 1.01, 18.479], [2.468, 8.367, 21.928], [4.992, 4.868, 21.738], [8.402, 9.588, 19.939], [10.197, 10.119, 23.675], [7.712, 1.363, 21.923], [3.876, 7.875, 17.536], [5.632, 7.05, 17.142], [10.316, 6.201, 15.753], [7.45, 3.151, 16.786], [1.081, 6.896, 13.4], [7.989, 2.591, 18.47], [5.2, 6.07, 15.492], [8.734, 5.808, 10.716], [2.645, 5.069, 18.593], [5.264, 0.524, 13.883], [2.24, 4.345, 16.131], [0.047, 9.466, 12.245], [8.095, 10.145, 17.787], [10.3, 0.918, 15.752], [5.722, 8.456, 14.15], [6.701, 6.609, 13.814], [3.064, 8.702, 19.229], [6.274, 6.815, 19.381], [5.544, 3.938, 15.907], [4.137, 2.707, 14.651], [0.036, 7.013, 11.129], [0.393, 9.259, 15.203], [5.446, 9.606, 11.698]]}, "structure_after_r2SCAN": {"cell_angstrom": [10.5, 10.5, 29.0], "elements": "O O O O O Si Si O O O O O O O Si O O Si O O O Si Si Si Si O O Si O O O Si O Si O O O O O O O Si O O O Si O Si O O Si Si O O Si O Si O O Si Si O O O Si O Si O O Si O Si Hf Hf Hf Hf Hf O O O O Hf O O Hf O Hf Hf Hf O O O O Hf O Hf O O O O O O O O O O O O O O O Hf Hf O Hf O Hf O O O Hf O Hf O O O O Hf O Hf O Hf Hf Hf O O O O O O O O O Hf O O O Ti O O Y O O O Ti Y O Y Y O Y O Y O O", "tags": "111011110011111000011110100010110000011011011000010000010010110001100001212121212122212122111222111222212211211212212212111122111111212212212211111111111111111111111", "positions_angstrom": [[3.712, 8.864, 13.51], [2.129, 8.19, 10.799], [2.116, 4.786, 10.078], [6.349, 4.383, 5.736], [6.772, 8.931, 9.358], [5.249, 9.344, 13.516], [1.751, 3.913, 11.414], [6.298, 5.033, 11.472], [3.03, 7.819, 6.089], [0.044, 4.913, 8.467], [1.799, 2.365, 10.961], [8.143, 3.338, 12.016], [8.153, 10.07, 11.412], [9.58, 8.336, 9.809], [3.049, 1.377, 10.739], [4.617, 9.996, 6.257], [5.6, 1.878, 5.743], [1.66, 4.864, 8.523], [2.139, 3.711, 7.491], [10.497, 3.707, 14.65], [7.17, 7.444, 11.4], [6.683, 3.42, 11.4], [2.456, 9.037, 9.433], [7.954, 4.515, 6.001], [7.198, 6.043, 10.503], [3.749, 8.804, 8.438], [10.024, 2.492, 7.422], [2.183, 3.877, 5.87], [6.595, 2.953, 9.853], [4.959, 3.397, 7.816], [5.247, 5.196, 17.348], [9.551, 2.983, 11.38], [3.728, 3.622, 5.44], [8.817, 10.15, 6.137], [9.662, 0.844, 5.405], [1.021, 2.878, 5.275], [1.15, 9.013, 8.435], [5.8, 2.442, 12.275], [6.424, 6.341, 9.139], [2.187, 6.271, 7.928], [10.65, 4.141, 11.761], [4.756, 1.636, 13.185], [5.723, 0.973, 8.215], [10.261, 0.318, 9.893], [2.662, 10.566, 9.956], [6.803, 7.678, 8.288], [1.872, 5.429, 5.461], [10.202, 9.527, 8.919], [5.679, 7.827, 7.119], [3.644, 1.014, 12.199], [5.149, 3.364, 6.188], [10.038, 2.383, 5.794], [9.385, 9.998, 7.638], [8.171, 4.303, 7.616], [5.798, 0.552, 6.633], [4.131, 2.238, 9.937], [9.48, 3.697, 8.364], [8.848, 3.365, 5.254], [9.859, 1.53, 12.091], [4.233, 8.568, 6.924], [6.988, 9.036, 10.972], [9.371, 2.953, 9.785], [7.244, 10.468, 6.254], [8.555, 5.945, 5.484], [9.135, 7.288, 6.203], [2.506, 4.32, 12.753], [5.381, 2.364, 8.958], [8.223, 7.359, 7.562], [0.26, 7.228, 6.381], [1.817, 6.752, 6.417], [8.934, 8.699, 5.402], [9.723, 0.055, 11.388], [1.439, 1.319, 22.764], [5.921, 5.012, 19.218], [4.033, 3.069, 21.679], [10.509, 8.094, 18.914], [9.282, 6.569, 21.656], [4.315, 3.397, 19.479], [2.917, 4.818, 21.383], [1.315, 9.64, 18.948], [8.162, 4.82, 21.371], [2.932, 2.351, 15.717], [5.404, 3.073, 23.152], [7.846, 10.063, 23.189], [6.698, 1.317, 22.775], [6.976, 8.891, 17.394], [4.034, 6.571, 21.676], [9.002, 4.734, 15.565], [9.28, 10.069, 21.655], [2.591, 3.067, 23.2], [9.066, 7.304, 13.299], [9.683, 1.116, 17.551], [9.414, 6.517, 19.618], [6.699, 4.819, 22.772], [10.648, 3.069, 23.131], [1.443, 4.816, 22.766], [7.534, 4.507, 14.253], [4.648, 2.235, 16.902], [1.3, 6.454, 18.542], [5.444, 1.325, 21.194], [5.444, 8.319, 21.192], [7.847, 6.569, 23.187], [2.589, 6.569, 23.193], [3.26, 0.847, 18.833], [8.163, 8.318, 21.368], [10.691, 1.322, 21.174], [6.798, 3.249, 18.893], [9.318, 4.478, 17.538], [10.691, 8.323, 21.176], [9.767, 8.511, 17.166], [1.526, 3.445, 18.725], [6.7, 8.316, 22.771], [9.65, 7.97, 15.097], [7.847, 3.07, 23.189], [1.443, 8.32, 22.763], [1.975, 1.474, 14.303], [4.032, 10.072, 21.675], [5.403, 10.072, 23.147], [8.77, 9.999, 15.45], [2.588, 10.07, 23.196], [1.864, 8.647, 12.928], [4.086, 6.434, 19.562], [5.213, 1.614, 18.712], [5.208, 9.901, 19.33], [10.65, 6.57, 23.13], [5.403, 6.571, 23.152], [9.42, 3.056, 19.58], [6.882, 8.695, 19.391], [7.97, 6.682, 15.728], [1.418, 5.045, 14.345], [1.6, 1.298, 16.818], [10.476, 4.772, 19.063], [9.28, 3.07, 21.656], [1.354, 1.28, 18.754], [2.915, 1.321, 21.381], [10.691, 4.817, 21.178], [7.181, 0.952, 18.03], [2.918, 8.323, 21.382], [5.441, 4.824, 21.193], [8.809, 9.51, 19.361], [10.647, 10.075, 23.129], [8.162, 1.318, 21.378], [4.174, 7.912, 16.983], [5.894, 7.186, 16.396], [10.615, 6.19, 15.453], [7.837, 3.034, 16.289], [1.33, 6.783, 13.092], [8.333, 2.523, 17.988], [5.378, 5.927, 14.937], [8.709, 5.617, 10.498], [3.044, 5.019, 18.126], [5.376, 0.392, 14.019], [2.566, 4.347, 15.894], [0.146, 9.503, 12.167], [8.468, 10.086, 17.241], [10.685, 0.8, 15.14], [6.136, 8.382, 14.466], [6.995, 6.458, 13.544], [3.403, 8.738, 18.689], [6.735, 6.808, 18.908], [5.852, 3.858, 15.548], [4.384, 2.742, 14.3], [-0.321, 6.998, 11.325], [0.802, 9.144, 14.67], [5.729, 9.391, 11.928]]}, "run_times": ["melt and quench of 2 cells with the learned potential PET-MAD, 64 runs (165 atoms): 2,120 to 9,281 s each on 4 vCPUs (AMD EPYC, Intel Xeon).", "r²SCAN relaxation, 128 runs (165 atoms): 113 to 1,138 s each on 16 vCPUs (AMD EPYC, Intel Xeon).", "HSE06 single point, 4 runs (165 atoms): 720 to 931 s each on 16 vCPUs (Intel Xeon)."]}